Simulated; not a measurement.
{"formula": "Cd2ZnSe2S", "space_group": "Cmc2_1", "property": "point defect", "of": {"defect": "interstitial H"}, "method": {"name": "HSE06 supercell at one k-point, with the atoms held where r²SCAN+rVV10 left them after a search in PBEsol, and corrected for its size", "program": "VASP 6.6.1, with our DFT code for the band gap and the permittivities, and pydefect 0.10.1 for the correction", "known_error": "Hydrogen's levels were 0.09 eV from measured ones on average in eight semiconductors."}, "notes": ["Charges from +1 to −1 were calculated, in a supercell of 48 atoms whose images lie 9.8 Å apart. There, at one mean-value k-point, away from Γ, VASP relaxed eleven defect structures with PBEsol, and then, with r²SCAN+rVV10, the best at each charge that the defect held. A relaxation stops, often at its first step in the second functional, once it is predicted to gain under 4 meV more in the first or 8 meV in the second, and that gain is counted. One that runs out of steps may have up to 50 meV left. The size correction (after Kumagai and Oba) uses a static permittivity of 9.2 to 9.8 by axis.", "Only its likeliest places were calculated, so a lower one may have been missed. Only the nearest neighbours are listed, so longer bonds may be left out.", "The remaining notes are on the crystal's structure and ground state.", "The gap in r²SCAN+rVV10 is typically 20 to 30% too narrow, by our tests."], "values": {"host_band_gap_eV": 2.03, "stable_charges": [1, -1], "transition_levels": [{"charges": "+1/-1", "above_valence_band_eV": 1.81, "below_conduction_band_eV": 0.21}]}, "structure": {"cell": {"a": 12.505, "b": 7.166, "c": 6.708}, "sites": [["Cd", "8b", 0.1588, 0.1754, 0], ["Zn", "4a", 0, 0.3515, 0.4833], ["Se", "8b", 0.1557, 0.1793, 0.6059], ["S", "4a", 0, 0.3563, 0.1348]], "relaxed_in": "r²SCAN+rVV10", "starting_structure": "a calculated one from the Alexandria database"}, "ground_state": {"method": "r²SCAN+rVV10", "program": "our DFT code", "energy_above_hull_meV_per_atom": 22, "magnetic_order": "none"}, "notes_on_the_results": {"notes": ["VASP then ran HSE06 on three of the defect's structures and on the perfect cell, with the atoms held. Those are the states that were stable in r²SCAN or might become so, and the hybrid hasn't tested any other charge. The valence-band top is the perfect cell's highest level, moved by r²SCAN's step from its k-point to the true top, and the gap of 2.0 eV is HSE06's by our DFT code.", "As the Fermi level rises through the gap, the defect's charge goes from +1 to −1. (+1/−1) lies 1.81 eV above the valence-band top and 0.21 eV below the conduction-band bottom. It takes more than one electron at once (negative U), and there the charge 0 lies 0.19 eV higher by a hydrogen-like estimate.", "Counting from the valence-band top, the study from r²SCAN+rVV10's energies, in the same gap, has (+1/−1) at 1.62 eV.", "At a charge of +1, it has 1 S at 1.33 Å. At a charge of −1, it has 1 Zn at 1.65 Å and 1 Cd at 2.09 Å, and one Zn atom has moved 1.0 Å towards it."]}, "run_times": {"this_property": ["Our DFT code, r²SCAN single point, 2 runs (12 atoms): 9 s (36 k-points) and 20 s (128 k-points) on 4 vCPUs (AMD EPYC).", "Our DFT code, r²SCAN single point with band energies, 3 runs (12 atoms, 36 k-points): from 10 s (bands at 4 k-points) to 27 s (bands at 57 k-points) on 4 vCPUs (AMD EPYC), summing to 47 s.", "Our DFT code, HSE06 single point (12 atoms, 36 k-points): 69 s on 16 vCPUs (AMD EPYC).", "Our DFT code, r²SCAN single point with band energies (12 atoms, 64 k-points, bands at 4 k-points): 20 s on 4 vCPUs (AMD EPYC).", "Our DFT code, r²SCAN DFPT Γ-point phonons, permittivity and Born charges with their ground state (12 atoms, 72 k-points, 6×6×6 k-mesh for the density and further k-points of its own for the field's response): 2.7 min on 16 vCPUs (AMD EPYC).", "pydefect, finite-size charge corrections, 13 runs: 2 to 3 s each on 4 vCPUs, summing to 30 s.", "Its runs, timed or not, include those on the perfect crystal, and the semilocal search for the defect's structures."]}}